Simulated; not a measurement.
{"material": "amorphous Sn₅₅Ga₂₉Al₁₆ oxide", "nominal_atomic_percent": {"Al": 5.77, "Ga": 10.45, "O": 63.96, "Sn": 19.82}, "how_its_cells_were_made": "The learned potential PET-MAD-S 1.6 cooled 6 melts of about 99 atoms (starting temperature 3100 to 3800 K) at 69 to 85 K/ps, with its pressure corrected to DFT's, to 45% of their starting temperature, and then to 300 K in a few ps. VASP, in r²SCAN+rVV10 without spin, then relaxed each glass's atoms and volume at 0 K. Springs kept the hot anions from pairing. So fast a quench leaves more disorder than a real glass has, and the composition may really crystallise or unmix.", "cell": "Number 4 of 6. One cell's values scatter about the glass's.", "atoms_in_the_cell": {"Al": 6, "Ga": 10, "O": 64, "Sn": 20}, "structure": {"method": "A learned potential's quench, last relaxed in r²SCAN+rVV10 by our DFT code.", "cubic_cell_side_angstrom": 10.621, "positions_angstrom": {"Al": [[3.31, 0.4, 10.45], [7.04, 7.45, 5.6], [5.6, 1.62, 0.68], [6.6, 5.11, 3.14], [2.69, 9.71, 2.64], [8.15, 4.61, 5.66]], "Ga": [[10.4, 7.03, 10.11], [2.57, 2.11, 2.3], [8.16, 8.2, 1.02], [9.71, 1.86, 2.35], [8.1, 1.86, 7.47], [0.98, 7.38, 7.52], [1.33, 10.13, 5.37], [10.44, 9.27, 2.34], [0.63, 4.85, 5.5], [1.06, 9.48, 10.01]], "O": [[0.71, 3.03, 6.93], [6.34, 0.61, 5.01], [5.79, 8.52, 4.63], [8.48, 6.8, 10.5], [6.84, 3.98, 4.64], [7.59, 0.2, 8.36], [0.19, 5.23, 9.94], [2.65, 3.92, 1.64], [0.79, 2.54, 2.32], [8.3, 4.49, 9.33], [4.26, 9.05, 2.22], [7.3, 8.27, 8.15], [3.71, 1.8, 0.81], [2.89, 7.5, 7.2], [7.37, 1.78, 0.33], [4.16, 4.75, 6.86], [6.02, 5.49, 8.62], [5.67, 0.88, 2.36], [0.45, 5.61, 2.03], [7.95, 10.0, 2.96], [0.44, 6.61, 4.51], [9.9, 0.33, 1.34], [3.4, 6.65, 4.58], [7.9, 6.11, 6.59], [9.7, 7.42, 8.28], [8.5, 1.86, 3.74], [7.53, 9.61, 10.61], [6.28, 3.36, 2.06], [4.83, 5.04, 3.18], [2.05, 4.41, 4.38], [2.69, 0.69, 3.3], [3.63, 4.97, 9.43], [4.81, 8.02, 9.62], [10.56, 10.29, 4.05], [8.68, 3.56, 6.94], [5.05, 0.23, 10.14], [0.56, 5.55, 7.19], [1.47, 8.42, 2.66], [5.81, 5.76, 0.8], [2.39, 0.78, 6.28], [4.52, 2.57, 4.81], [9.19, 0.62, 6.46], [6.22, 2.33, 7.27], [2.2, 0.2, 9.11], [10.37, 8.6, 0.52], [7.47, 6.37, 4.18], [9.27, 2.09, 8.94], [8.27, 8.81, 5.72], [1.4, 7.77, 9.34], [6.51, 8.03, 1.86], [4.85, 9.93, 7.16], [3.2, 6.46, 1.4], [9.6, 4.53, 4.64], [3.78, 2.17, 7.98], [5.46, 7.16, 6.61], [9.46, 3.15, 0.98], [10.15, 10.18, 9.07], [5.52, 3.27, 10.31], [1.13, 2.89, 9.63], [9.2, 7.89, 2.57], [2.82, 9.31, 4.64], [8.08, 5.13, 2.11], [0.47, 9.01, 6.65], [2.28, 10.0, 0.82]], "Sn": [[3.95, 4.62, 4.89], [8.61, 10.59, 4.69], [4.64, 1.15, 6.33], [1.81, 1.78, 7.97], [1.96, 6.51, 3.14], [4.82, 7.54, 0.98], [6.4, 2.21, 3.76], [10.21, 3.89, 8.42], [4.23, 4.61, 0.76], [9.44, 6.08, 3.31], [8.78, 0.55, 10.21], [7.85, 6.37, 8.59], [6.06, 9.62, 8.91], [4.07, 8.26, 5.69], [7.64, 3.87, 0.52], [6.04, 9.64, 3.04], [9.15, 9.32, 7.51], [4.3, 6.49, 8.19], [5.1, 3.66, 8.34], [0.72, 3.96, 0.8]]}}, "density": {"method": "The volume that VASP's r²SCAN+rVV10 gave after the learned potential's quench.", "known_error": "It was 4% from the measured density (root mean square) in 45 oxide glasses and dense films.", "g_per_cm3": 5.9}, "thermal_conductivity": {"method": "Calculated by the harmonic theory of Allen and Feldman, in r²SCAN+rVV10 without spin, by our plane-wave PAW DFT code. That relaxed the cell's atoms again at its volume, to 0.003 eV/Å, and found its force constants by perturbation theory, at 500 eV and Γ. They were interpolated to 4×4×4 wavevectors, with the long-ranged forces of the Born charges. A mode's diffusivity sums its couplings to the others by the heat flux, and we gave that sum's delta function a Gaussian's standard deviation of 1.2 meV, which is four spacings of the lower half of the modes. The modes have Bose–Einstein statistics, and the structure is frozen at every temperature. Anharmonicity, the long free paths of sound waves, any electrons' heat and a film's interfaces are left out.", "known_error": "It usually reads low, and it failed its check on films. For about 55 bulk oxide glasses at room temperature, it gave a median 0.8 of the measured value, and 0.65 to 1.1 for eight in ten. About a quarter of those were measured as diffusivities, which we multiplied by our own heat capacities. For 19 oxide and nitride films the median was 0.8 too, but that range was 0.5 to 1.6, and it predicted the changes between one laboratory's films no better than assuming none. In–Zn and In–Ga–Zn oxides read 0.45 to 0.75, and no oxide of Hf or Zr could be checked. Other temperatures are nearly unchecked, and the cold values can be much lower still, as Si₃N₄'s was at 100 K.", "at_300_k_w_per_m_k": 0.886, "along_x_y_and_z_at_300_k_w_per_m_k": [0.863, 0.917, 0.878], "by_temperature_w_per_m_k": {"100 K": 0.449, "150 K": 0.621, "200 K": 0.741, "250 K": 0.826, "300 K": 0.886, "400 K": 0.961, "500 K": 1.0, "600 K": 1.03}}, "dielectric_response": {"method": "Perturbation theory in r²SCAN+rVV10 by our DFT code, on a shifted 2×2×2 mesh, with the ions' part from the harmonic modes at Γ. One soft mode can dominate that part in a cell.", "known_error": "These weren't themselves checked against measurements. In 356 oxide cells both constants were a median 2% above those of a method in VASP, whose static constant erred by about 25% against measured oxides. That one was 1.6 to 1.8 times too high for five of nine films with much La or Zr, and only 0.4 to 0.6 of the four highest measured constants, those of Nb₂O₅, SrTa₂O₆, LaLuO₃ and a bismuth borate.", "electronic_dielectric_constant": 3.99, "static_dielectric_constant": 12.8, "mean_born_charges_e": {"Al": 2.97, "Ga": 3.09, "O": -2.03, "Sn": 4.07}}, "run_times": ["r²SCAN+rVV10 relaxation, perturbation theory with a field and Allen–Feldman sums in our DFT code (100 atoms): 530 s on 16 vCPUs (AMD EPYC)."]}